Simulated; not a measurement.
{"property": "capture of carriers at a defect's level", "host": "zinc-blende ZnTe", "formula": "ZnTe", "space_group": "F-43m", "defect": "Bi on a site of Zn", "symbol": "Bi_Zn", "level": "(0/-1)", "series": ["Capture at the levels of Bi_Zn in zinc-blende ZnTe", "Capture at the (0/-1) level of Bi_Zn in zinc-blende ZnTe, alone and with a neighbouring defect", "Capture at the (0/-1) level of defects on a site of Zn in zinc-blende ZnTe", "Capture at the (0/-1) level of Bi on a cation's site, in several hosts"], "method": "Every value is calculated by DFT, and not measured, in our plane-wave PAW DFT code. Each is under its method's name: the screened hybrid HSE06; DD-r²SCAN, which is r²SCAN with a share of 1/ε∞ = 0.127 of unscreened exact exchange; the middle-range hybrid HISS; or plain r²SCAN, whose gap is too narrow. The cell has 216 sites, on r²SCAN's lattice, with one mean-value k-point and smooth cutoffs centred on 330 eV (HSE06 and HISS) and 540 eV (DD-r²SCAN and r²SCAN). The defect's runs and the band edges take large frozen cores for Te. Each charge's start came from a search of many sites, shapes and spins in r²SCAN and HSE06. HSE06 relaxed those starts. To find two states that a downhill path joins, one charge's structure is then given the other charge and relaxed. Each method relaxed both states at those spins, and followed each along the line through the minima, with closed shells kept unpolarised. Lower electronic states were searched for at both minima's structures, and not at the other points. The points take a looser SCF tolerance than the default, which moved a test's energy by under 0.2 meV. Where the carrier leaves its orbital on the defect, the difference of the two curves is extended as a straight line. Levels have Kumagai and Oba's correction (Phys. Rev. B 89, 195205), and count from that method's own band edges. The ions beyond the cell are added, as a second vibration that a point charge displaces, to the relaxation energies, Huang–Rhys factors, light, barriers and cross-sections. Cross-sections follow Alkauskas, Yan and Van de Walle (Phys. Rev. B 90, 075202), on each method's anharmonic curves. All take HSE06's electron–phonon coupling with the bands within 26 meV of the edge, uncorrected for the cell's charge, and a point charge's Sommerfeld factor at HSE06's harmonic mean mass. That analysis is by our own code. There is no spin–orbit coupling, dispersion term, vibrational entropy or narrowing of the gap by vibrations.", "lab_check": {"result": "This kind missed most of the marks that were set before it was compared with measurements. Only its levels passed. The figures are HSE06's, mostly for Si, Ge and GaN, and no gate oxide or silicon nitride was checked.", "levels": "Passed in HSE06 and DD-r²SCAN, and missed in the other two. 55 of 57 were found, and missed by 0.13 eV on average (10% of the gap), and by up to 0.67. DD-r²SCAN's missed by 0.13, HISS's by 0.18 and r²SCAN's by 0.28. Differences within a host missed by 0.14 eV, which is 90% of their mean size, though those over 0.2 eV had the right sign in 93% of pairs. The only three in oxides (Ga₂O₃ and ZnO) were all about 0.4 eV too shallow (34 to 71% of their depth). HSE06's gaps of GaN and AlN are 8% too narrow, and the other hybrids' 5 to 16% too wide. Oxides' gaps may be further off.", "relaxation_energies": "Missed. 20 were too large by 0.17 eV on average (53% of the measured mean), as an offset and not a factor, and the other hybrids' were larger still. In GaN about 0.07 eV of that comes from how the measured ones are defined. Changes within a host were good to 28%, and those over 0.1 eV had the right sign in 96% of pairs. Ten phonon energies were 37% too low, largely as they leave out the ions beyond the cell.", "light": "Missed. All 16 energies were too low, by 0.45 eV on average (17%; DD-r²SCAN's missed by 12% and HISS's by 11%) and by up to 1.3 in ZnO, though changes over 0.2 eV within a host all had the right sign. Ten widths in GaN were within 11% on average, but their order was unreliable.", "cross_sections": "Missed badly. 30 of 44 got a value. The 16 that release under three times their relaxation energy were off by a median factor of 10, and by up to 10⁵. The other 14 were off by a median factor of about 6,000, and by up to 10¹⁰ or more, nearly all too low, as were all 7 at attractive centres.", "barriers": "Missed. The cross-sections' own had a value for only 11, which missed by 0.02 eV on average, or as much as their size. Of the 16 classical barriers on the curves, 8 were under 0.1 eV, and the rest were 0.12 to 2.3 eV. So a high barrier or a small cross-section here doesn't show that the real capture is slow."}, "known_error": "A random sample, of 69 levels of 25 defects, was repeated in HSE06 in a cell about twice as large, at one k-point. In gaps over 2 eV the levels moved by 0.3% of the gap on average, the relaxation energies by 1.5% of their mean and the barriers by 5% of theirs. In narrower gaps those were 1.3%, 7% and 27%, the last mostly in a few cases. Cross-sections typically moved under twofold, but at worst by over 10⁵ (in Ge). By the later, fuller set of those repeats, about one in nine distances between the minima, and one in seven Huang–Rhys factors, moved by 10% or more. Searching 26 crossings in all coordinates changed their barriers by about 20% of their mean, and lowered 5 by over 0.1 eV. In a small cell, VASP's HSE06 repeated 172 sums of the two relaxation energies to 0.3% of their mean in the wider gaps, and to 0.5% in the narrower. In one more it ended in another electronic state, and was 55% higher. A barrier that rests on an extended curve is rough. Searching 47 defects again, with three times the random moves, found a state that was over 0.1 eV lower at 5 of their 154 stable charges (3%), all in oxides.", "definitions": "Q is the mass-weighted distance along the straight line from the higher charge's minimum (x = 0) to the lower's (x = 1). A charge's relaxation energy is its energy at the other's structure above its own minimum. Its phonon energy is from the cell's curvature along Q about that minimum, and its Huang–Rhys factor counts the phonons in its relaxation. A barrier on the curves is the least classical energy at which the two states meet, with the carrier at its band's edge. Tunnelling or a crossing off the line can make a real activation energy far lower, and a repulsive centre's field adds to it. Marcus's is (released − λ)²/4λ, for the mean relaxation energy λ, where the two are within twofold. A capture is inverted if it releases more than the final charge's relaxation energy. Light's energies are vertical ones, between the level and that band's edge. They're given where they lie in the gap and both charges keep the carrier on the defect, and don't show that it glows. A width is at half height, for a Gaussian. It takes one vibration along the line for all those in the cell, and so is narrower than they would give wherever soft and stiff ones both take part. A cross-section is for direct capture by many phonons alone, into one final structure, and is the coefficient over √(3kT/m), with the density-of-states mass. It leaves out capture through excited or hydrogen-like states, other vibrations, Auger capture and light, so a real one can be far larger. The carrier is taken to be in its band, though many oxides trap holes by themselves. A host's atom between the sites, with an empty site beside it, has sometimes just swung aside by about 1 Å, with its bonds whole. A small v is a vacancy.", "notes_with_values_in_HSE06_unless_they_name_another_method": ["Some of these results are doubtful; see the notes after them."], "band_gap_eV": {"HSE06": 2.24, "DD-r²SCAN": 2.49, "HISS": 2.63, "r²SCAN": 1.8}, "level_above_valence_band_eV": {"HSE06": 1.78, "DD-r²SCAN": 1.89, "HISS": 1.97, "r²SCAN": 1.5}, "distance_between_the_minima_u½Å": {"HSE06": 11.91, "DD-r²SCAN": 11.88, "HISS": 11.49, "r²SCAN": 12.16}, "longest_move_of_an_atom_Å": {"HSE06": 1.22, "DD-r²SCAN": 1.27, "HISS": 1.2, "r²SCAN": 1.3}, "part_of_each_relaxation_energy_from_ions_beyond_the_cell_eV": 0.04, "states": [{"charge": 0, "net_spin_μB": 1, "structure_in_HSE06": "One Bi lies 0.79 Å from a 4-fold site of Zn, with 4 Te at 2.97 to 3.39 Å and 2 Zn at 3.81 Å.", "relaxation_energy_eV": {"HSE06": 0.83, "DD-r²SCAN": 0.86, "HISS": 0.91, "r²SCAN": 0.79}, "phonon_energy_meV": {"HSE06": 13, "DD-r²SCAN": 14, "HISS": 14, "r²SCAN": 14}, "Huang_Rhys_factor": {"HSE06": 62.0, "DD-r²SCAN": 60.0, "HISS": 63.0, "r²SCAN": 55.0}}, {"charge": -1, "net_spin_μB": 0, "structure_in_HSE06": "One Bi lies 0.83 Å from a 4-fold site of Zn, with 1 Zn at 2.69 Å and 3 Te at 2.98 to 3.02 Å. One Zn lies between the sites, with 3 Te at 2.61 to 2.77 Å and 1 Bi at 2.69 Å. A 4-fold site of Zn is empty, 3.57 Å from the Bi and 1.12 Å from the Zn. Those two atoms are 2.69 Å apart.", "relaxation_energy_eV": {"HSE06": 0.44, "DD-r²SCAN": 0.49, "HISS": 0.45, "r²SCAN": 0.48}, "phonon_energy_meV": {"HSE06": 13, "DD-r²SCAN": 14, "HISS": 14, "r²SCAN": 13}, "Huang_Rhys_factor": {"HSE06": 33.0, "DD-r²SCAN": 34.0, "HISS": 31.0, "r²SCAN": 35.0}}], "electron_capture": {"reaction": "Bi_Zn(0) + e⁻ → Bi_Zn(-1)", "centre": "neutral", "energy_released_eV": {"HSE06": 0.46, "DD-r²SCAN": 0.6, "HISS": 0.66, "r²SCAN": 0.3}, "barrier_on_the_curves_eV": {"HSE06": 0.0, "DD-r²SCAN": 0.07, "HISS": "not found, as the level stops moving"}, "Marcus's_barrier_eV": {"HSE06": 0.01, "DD-r²SCAN": 0.0, "r²SCAN": 0.04}, "emitted_light_eV": {"DD-r²SCAN": 0.11, "HISS": 0.21}, "its_width_at_0_K_eV": {"DD-r²SCAN": 0.08, "HISS": 0.08}, "absorbed_light_that_frees_the_carrier_eV": {"HSE06": 1.29, "DD-r²SCAN": 1.46, "HISS": 1.57, "r²SCAN": 1.08}, "direct_multiphonon_cross_section_at_300_K_cm²": {"HSE06": 2.2e-15, "DD-r²SCAN": 2.6e-16, "r²SCAN": 1.4e-17}, "its_range_among_the_hybrids_in_decades": 0.9, "in_HSE06": {"coupling_eV_per_u½Å": 0.0012, "coupling_taken_at": "Bi_Zn(-1)", "Sommerfeld_factor_at_300_K": 1.0, "coefficient_at_300_K_cm³_per_s": 7.7e-08, "cross_section_cm²": {"150 K": 3.5e-15, "450 K": 1.6e-15}, "its_activation_energy_near_300_K_eV": -0.02}}, "hole_capture": {"reaction": "Bi_Zn(-1) + h⁺ → Bi_Zn(0)", "centre": "attractive", "energy_released_eV": {"HSE06": 1.78, "DD-r²SCAN": 1.89, "HISS": 1.97, "r²SCAN": 1.5}, "barrier_rests_on_an_extended_curve_in": "HSE06 and HISS", "barrier_on_the_curves_eV": {"HSE06": "1.2 to 2.0, by where the extension begins", "DD-r²SCAN": "not found, as too few points count", "HISS": "1.5 to over 2.5, by where the extension begins"}, "Marcus's_barrier_eV": {"HSE06": 0.52, "DD-r²SCAN": 0.55, "r²SCAN": 0.3}, "emitted_light_eV": {"HSE06": 0.95, "DD-r²SCAN": 1.03, "HISS": 1.06, "r²SCAN": 0.72}, "its_width_at_0_K_eV": {"HSE06": 0.14, "DD-r²SCAN": 0.14, "HISS": 0.15, "r²SCAN": 0.13}, "absorbed_light_that_frees_the_carrier_eV": {"HSE06": 2.22, "DD-r²SCAN": 2.38, "HISS": 2.42}, "doubts_on_the_cross_section": "An attractive centre often captures much faster through its hydrogen-like states.", "direct_multiphonon_cross_section_at_300_K_cm²": {"r²SCAN": "under 1e-24"}, "in_HSE06": {"coupling_eV_per_u½Å": 0.0027, "coupling_taken_at": "Bi_Zn(0)", "Sommerfeld_factor_at_300_K": 7.5}}, "agreement_between_methods": {"the_level_lies": {"in the gap's upper half": "HSE06, DD-r²SCAN, HISS and r²SCAN"}, "the_electron's_capture_is": {"inverted": "HSE06, DD-r²SCAN and HISS", "not inverted": "r²SCAN"}, "the_hole's_capture_is": {"inverted": "HSE06, DD-r²SCAN, HISS and r²SCAN"}, "range_of_λ_among_the_hybrids_as_percent_of_its_mean": 7}, "atoms_in_HSE06": {"orbital_that_takes_the_carrier": "By Löwdin's projections at x = 0.5 and one k-point, which can make like atoms differ, it has 56% on Bi1 (mostly p) and 15% on Te4 (mostly p), and 3% on the half of the atoms that is furthest from the defect.", "bonds_and_near_distances_that_change_most_Å_from_0_to_-1": ["Bi1–Zn1 3.807 → 2.694", "Te5–Zn1 2.636 → 3.634", "Te4–Bi1 3.389 → 3.531", "Te3–Zn1 2.644 → 2.765", "Zn2–Te5 2.633 → 2.579", "Te3–Bi1 2.969 → 3.021"], "columns": "atom | place at x = 0, in Å from the defect's middle | move to x = 1, in Å | moments at x = 0 and 1, in μB | Bader charges likewise", "nearest_atoms": ["Bi1 | 0.00 0.00 0.00 | -0.08 -0.13 0.09 | 0.56 0.00 | 0.58 0.42", "Te1 | -1.32 1.32 -2.31 | 0.00 -0.01 0.10 | 0.02 0.00 | -0.63 -0.63", "Te2 | 2.31 1.33 1.31 | -0.10 -0.01 0.00 | 0.02 0.00 | -0.64 -0.63", "Te3 | -1.33 -2.31 1.31 | -0.15 -0.13 0.14 | 0.02 0.00 | -0.64 -0.64", "Te4 | 1.95 -1.95 -1.97 | 0.07 -0.05 -0.08 | 0.15 0.00 | -0.62 -0.65", "Zn1 | -2.68 -0.48 2.66 | 0.70 0.71 -0.70 | 0.02 0.00 | 0.64 0.49", "Te5 | -4.20 -1.99 4.19 | 0.12 0.14 -0.12 | 0.01 0.00 | -0.64 -0.62", "Zn2 | -5.71 -0.45 5.70 | 0.05 -0.10 -0.05 | 0.00 0.00 | 0.64 0.62"]}, "curves_in_HSE06": {"columns": "x | Q in u½Å | the cell's energy in eV above its own minimum, of Bi_Zn(0) | of Bi_Zn(-1). Brackets mark a point that the curve leaves out, as one charge's electrons are changing their state there or before it, and a dash one that wasn't obtained.", "points": ["-0.62 | -7.41 | 2.677 | 3.221", "-0.50 | -5.99 | 1.463 | 1.991", "-0.37 | -4.40 | 0.651 | 1.159", "-0.25 | -2.93 | 0.243 | 0.725", "0.00 | 0.00 | 0.000 | 0.401", "0.10 | 1.19 | 0.024 | 0.372", "0.20 | 2.38 | 0.082 | 0.363", "0.30 | 3.57 | 0.158 | 0.353", "0.40 | 4.76 | 0.239 | 0.330", "0.50 | 5.95 | 0.319 | 0.289", "0.60 | 7.14 | 0.396 | 0.228", "0.70 | 8.33 | 0.473 | 0.155", "0.80 | 9.53 | 0.558 | 0.082", "0.90 | 10.72 | 0.662 | 0.024", "1.00 | 11.91 | 0.796 | 0.000", "1.25 | 14.84 | (1.334) | 0.216", "1.40 | 16.63 | (1.867) | 0.634", "1.56 | 18.63 | (2.710) | 1.412", "1.74 | 20.74 | – | 2.576"]}, "host_crystal": {"primitive_cell_Å": ["3.0570 -3.0570 0.0000", "-3.0570 0.0000 -3.0570", "3.0570 3.0570 0.0000"], "supercell_matrix": [[-3, -6, -3], [-3, 0, 3], [-3, 0, -3]], "nearest_image_Å": 18.3, "means_over_directions_in_r²SCAN": {"optical_permittivity": 7.84, "static_permittivity": 10.5, "mean_longitudinal_optical_phonon_meV": 25}, "masses_of_one_band_and_valley_in_HSE06": {"electron": {"density_of_states": 0.12, "harmonic_mean": 0.12}, "hole": {"density_of_states": 0.73, "harmonic_mean": 0.23}}}, "notes_on_the_results": {"notes_with_values_in_HSE06_unless_they_name_another_method": ["In HSE06 and HISS the range of the hole's barrier includes an extension from a point at which two orbitals seem to mix, which tends to be too high.", "In HSE06, DD-r²SCAN, HISS and r²SCAN an atom moves by over 0.6 Å, so one straight vibration describes the change only roughly.", "In HISS the level stops moving along the line before it reaches the conduction band. An excited state, which an extended curve may follow, or other motions could still take it there, so this doesn't show that electrons are captured slowly."]}, "run_times": ["HSE06 relaxation and search for lower electronic states in our DFT code, 3 runs (216 atoms): 34 to 51 s each on one H100.", "HSE06 in our DFT code: both charges' relaxations, the points of both curves, and the searches for lower electronic states (216 atoms): 461 s on one H100.", "HSE06 relaxation of the perfect supercell, and band edges in the primitive cell, in our DFT code (216 atoms): 14 s on one H100.", "HSE06 electron–phonon couplings with the band edges in our DFT code (216 atoms): 257 s on one H100.", "DD-r²SCAN in our DFT code: both charges' relaxations, the points of both curves, and the searches for lower electronic states (216 atoms): 1,038 s on one H100.", "DD-r²SCAN relaxation of the perfect supercell, and band edges in the primitive cell, in our DFT code (216 atoms): 34 s on one H100.", "HISS in our DFT code: both charges' relaxations, the points of both curves, and the searches for lower electronic states (216 atoms): 516 s on one H100.", "HISS relaxation of the perfect supercell, and band edges in the primitive cell, in our DFT code (216 atoms): 26 s on one H100.", "r²SCAN in our DFT code: both charges' relaxations, the points of both curves, and the searches for lower electronic states (216 atoms): 7,156 s on 32 vCPUs (Intel Xeon 6975P-C).", "r²SCAN relaxation of the perfect supercell, and band edges in the primitive cell, in our DFT code (216 atoms): 102 s on 32 vCPUs (AMD EPYC 9755)."]}